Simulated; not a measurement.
{"formula": "GaNbO4", "space_group": "P2/c", "property": "band gap under pressure", "method": {"name": "r²SCAN, from cells of slightly less and more volume with the shape and atoms relaxed, at 0 K", "program": "dft", "known_error": "In our tests of r²SCAN on nine mostly stiff crystals without moments, the gap's dE/d ln V was on average 1.0 eV from the measured one and its dE/dP 7 meV per GPa, though a soft crystal's error per GPa can be many times that."}, "notes": ["The remaining notes are on the crystal's structure and ground state.", "In a wide-gap oxide of Ti, V, Nb, Ta, Mo or W, the gap in r²SCAN is typically 0 to 15% below the measured edge of absorption, by our tests."], "values": {"gap_slope_with_pressure_meV_per_GPa": 15.6, "gap_slope_with_log_volume_eV": -3.3, "least_direct_gap_slope_with_log_volume_eV": -3.08, "hydrostatic_bulk_modulus_GPa": 211}, "structure": {"cell": {"a": 4.612, "b": 5.575, "c": 4.95, "beta": 90.89}, "sites": [["Ga", "2e", 0, 0.1657, 0.25], ["Nb", "2f", 0.5, 0.6849, 0.25], ["O", "4g", 0.2287, 0.1135, 0.9224], ["O", "4g", 0.2717, 0.3862, 0.4205]], "relaxed_in": "r²SCAN", "starting_structure": "a calculated one from the Alexandria database"}, "ground_state": {"method": "r²SCAN", "program": "dft", "energy_above_hull_meV_per_atom": 0, "band_gap_eV": 3.59, "magnetic_order": "none"}, "notes_on_the_results": {"notes": ["With 2% less and more volume (steps of 0.02 in ln V), and the shape and atoms relaxed, the pressure changes by +4.38 and −4.07 GPa, which is a bulk modulus of 211 GPa. Each 1% of volume changes a by 0.27%, b by 0.42% and c by 0.31%, and the angles too.", "The r²SCAN gap changes by +66 meV when squeezed and by −66 meV when stretched, so dE/d ln V is −3.30 eV and dE/dP is 15.6 meV per GPa.", "The least direct gap changes by +59 meV when squeezed and by −64 meV when stretched, so its dE/d ln V is −3.08 eV and its dE/dP is 14.6 meV per GPa."]}, "run_times": {"this_property": ["r²SCAN relaxation in a fixed cell, 7 runs (12 atoms, 300 k-points): from 7 s (1 step) to 18 s (4 steps) on 16 vCPUs, summing to 93 s.", "r²SCAN single point with band energies, 3 runs (12 atoms, 72 k-points, bands at 78 k-points): 11 to 12 s each on 4 vCPUs (AMD EPYC), summing to 35 s.", "Together these used 27 vCPU-minutes."]}}